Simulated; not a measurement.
{"subject": "BAs with O on 3.12% of the As sites (1.1×10²¹ cm⁻³)", "series": ["Dopants on 3.12% of the As sites of BAs (1.1×10²¹ cm⁻³)", "O on As in BAs"], "host": {"name": "BAs", "space_group": "F-43m", "conventional_vectors_ang": {"a": [4.784, 0.0, 0.0], "b": [0.0, 4.784, 0.0], "c": [0.0, 0.0, 4.784]}, "about": "Its lattice was relaxed beforehand in our DFT code, with r²SCAN.", "conduction_edge_at": "0.80 of the way from Γ to X", "valence_edge_at": "Γ"}, "cell": {"about": "One neutral dopant in a periodic cell with the undoped lattice, so the dopants form an ordered array, all of them substitutional, with no pairs, clusters or compensating defects. It doesn't show whether so much can be dissolved, or how much of it would be active in a real sample. In particular, one neutral dopant can't form a negative DX centre by taking another's electron.", "formula": "B32As31O", "nearest_dopants_apart_ang": 9.6, "vectors_ang": [[9.569, 0.0, 0.0], [0.0, 9.569, 0.0], [0.0, 0.0, 9.569]]}, "structure": {"method": "r²SCAN in VASP 6.6.1 (our patched build), on a k-mesh of 3×3×3, through Γ, with our own optimiser. PBEsol first relaxed 6 starts with no symmetry in a cell of 64 atoms: the dopant on its site, with its neighbours moved out or in, with a bond broken in either of two ways, and shaken. r²SCAN then relaxed the lowest few there, each with the symmetry that it nearly had, and the best once more with no symmetry and a bond stretched. A form with less symmetry is taken only if it's lower by about 0.03 eV. In r²SCAN, a dopant whose valence differs from the replaced atom's began with a moment, and unless one is given lost it, or was lower without it. A hybrid's own relaxation, which wasn't run, might trap a carrier that this leaves free.", "site": "As site, beside 4 B", "point_group": "mm2", "keeps_the_site's_symmetry": false, "dopant's_move_ang": 0.66, "bonds_ang": ["B 1.449", "B 1.449", "B 2.796", "B 2.796"], "moment_bohr_magnetons": 1.0, "the_replaced_atom's_bonds_ang": ["B 2.072", "B 2.072", "B 2.072", "B 2.072"], "atoms_near_the_dopant_ang": ["O 0.000 0.000 0.000", "B 0.943 0.943 -0.567", "B -0.943 -0.943 -0.567", "B 1.357 -1.357 2.033", "B -1.357 1.357 2.033", "As -0.030 2.376 -1.744", "As 0.030 -2.376 -1.744", "As 2.376 -0.030 -1.744", "As -2.376 0.030 -1.744", "As 2.283 2.283 0.652", "As -2.283 -2.283 0.652", "B 1.224 -1.223 -2.964", "B -1.223 1.224 -2.964", "As 2.395 -2.395 0.653", "As -2.395 2.395 0.653", "B 1.197 -3.591 -0.538", "B 3.591 -1.197 -0.538", "B -3.591 1.197 -0.538", "B -1.197 3.591 -0.538", "As 0.004 2.402 3.070", "As -0.004 -2.401 3.070", "As 2.402 0.004 3.070", "As -2.402 -0.004 3.070", "As 0.000 0.000 -4.122", "B 1.187 3.571 1.847", "B 3.571 1.187 1.847", "B -3.571 -1.187 1.847", "B -1.187 -3.571 1.847"], "other_forms": [{"energy_over_it_eV": 0.23, "site": "As site, beside 4 B", "point_group": "3m", "keeps_the_site's_symmetry": false, "dopant's_move_ang": 0.52, "bonds_ang": ["B 1.654", "B 1.654", "B 1.654", "B 2.849"], "moment_bohr_magnetons": 1.0}, {"energy_over_it_eV": 1.13, "site": "As site, beside 4 B", "point_group": "-43m", "keeps_the_site's_symmetry": true, "dopant's_move_ang": 0.0, "bonds_ang": ["B 1.930", "B 1.930", "B 1.930", "B 1.930"], "moment_bohr_magnetons": 0.92}], "notes": ["Another site or form lies close, and the other methods might prefer it."]}, "lattice_strain": {"method": "r²SCAN in VASP 6.6.1 (our patched build): the doped cell's stress, less the undoped cell's and corrected for the plane waves' cutoff and the forces left on its atoms, over the host's stiffness. This is the strain that would free the cell, to first order, averaged over the dopant's orientations. It includes the free carriers' own effect. The bands below are at the undoped lattice, and the gap's further change is the undoped host's under this strain, in r²SCAN.", "known_error": "Against measured lattices, for 17 dopants in Si, Ge, diamond, GaAs, GaSb and two oxides, the median error in the strain over the dopants' density was 0.25 Å³, or 9%, with every sign right, which passed our check. In those oxides, Nb's in SrTiO₃ was 1% too large, and Sn's in In₂O₃ 37% too small. It has no layered host.", "mean_linear_strain_percent": -0.089, "linear_strain_over_the_dopants'_density_ang3": -0.78, "gap's_further_change_eV": -0.003}, "bands": {"method": "Each method is a self-consistent run in VASP 6.6.1 (our patched build) on the structure above, with a Gaussian smearing of 0.08 eV and no spin–orbit coupling. Our own script unfolds its orbitals by projecting them on the host's Bloch states. A doped cell's band edge is where most of the weight of the host's edge state has gone, so the dopant's own states may lie in the gap beyond it. Where the dopant splits degenerate states, an edge or valley is the mean of those that fold onto one k-point of the cell. Changes are from the same cell with no dopant, and an edge's own shift is against the mean potential at the cores of the host's atoms beyond the dopant's neighbours. A share on an atom is that of the weight within all the atoms' spheres. Carriers count as free where over half of their orbital (or 35%, if that gives a whole number of them) lies on the host's few states nearest the edge, or nearly all on its nearest dozen, and the edge itself holds some. Two filled orbitals that share one such state evenly count as one. The plane waves reach 430 eV, with the PAW files As_GW, B_GW and O_GW. Levels are from the doped cell's valence edge, and their ranges are over the k-points that were run. The dopant's own are the states with over a quarter of their weight on it, within the energies that were looked at. For these levels, an edge that isn't well defined is taken as the undoped cell's, aligned by the potential at the cores, or, in a cell with no free carriers or partly filled band, as its lowest empty level, if that is higher.", "known_error": "Which of a dopant's carriers are bound, and its own levels, weren't checked against measurements, and one dopant in a cell can't be a mixture of charge states. Mo on 6.25% of In₂O₃'s In sites has no free electrons here in HSE06, though measured Mo-doped films have 2 to 5×10²⁰ cm⁻³. In our tests on F in ZnO and Al in Si, a cutoff of 620 eV with finer grids moved the meta-GGAs' change of gap, Fermi level and mass by at most 1%. For Al in 54 atoms of Si, a finer k-mesh moved HSE06's by 3%, 1% and under 1%. The array's shape matters. For 147 dopants in two shapes of cell, scaled to one concentration, r²SCAN's change of gap differed by a median of 0.012 eV (28% of it), and for one in ten by over 0.04 eV, or more than its own size. ", "HSE06, a screened hybrid": {"k_mesh": "2×2×2, shifted off Γ", "spin": "It was started with a moment, and the array's moments are all parallel. An edge's level is the two spins' mean.", "outcome": "It gives no free carriers.", "moment_bohr_magnetons": {"cell": 1.0, "in_the_dopant's_sphere": 0.03, "in_its_neighbours'": 0.35}, "undoped_gap_eV": 1.825, "conduction_edge": {"note": "It isn't well defined, since the dopant spreads its weight over levels that lie well apart.", "split_in_the_minority_spin_between": [{"shift_eV": -0.344, "weight_percent": 28}, {"shift_eV": 0.039, "weight_percent": 18}, {"shift_eV": 0.36, "weight_percent": 49}]}, "valence_edge": {"shift_eV": -0.086, "weight_kept_percent": 72, "on_the_dopant_percent": 2.4, "split_in_the_majority_spin_between": [{"shift_eV": -0.269, "weight_percent": 13}, {"shift_eV": -0.201, "weight_percent": 30}, {"shift_eV": -0.139, "weight_percent": 24}, {"shift_eV": 0.241, "weight_percent": 18}, {"shift_eV": 1.222, "weight_percent": 8}], "minority_spin_over_majority_eV": -0.032}, "gap_between_the_cell's_filled_and_empty_bands_at_the_k_points_run_eV": 0.515, "conduction_band_at_the_level_that_one_electron_for_each_dopant_would_reach": {"slope_over_the_undoped_band's": 0.93, "at_each_pair_of_k_points": [0.86, 0.93, 0.95], "with_only_the_seven_nearest_put_down_to_the_array": 0.93, "with_the_array's_own_slowing": 0.83, "weight_kept_percent": 76, "on_the_dopant_percent": 0.9, "mostly_in_its_shell": "p", "on_the_replaced_atom_when_undoped_percent": 1.7}, "impurity_bands_in_the_gap": [{"spin": "majority", "range_at_its_few_k_points_eV": [0.33, 0.54], "on_the_dopant_percent": 5, "on_its_neighbours_percent": 46, "can_hold_electrons": 1}, {"spin": "majority", "range_at_its_few_k_points_eV": [1.06, 1.45], "on_the_dopant_percent": 4, "on_its_neighbours_percent": 53, "can_hold_electrons": 1}, {"spin": "minority", "range_at_its_few_k_points_eV": [1.28, 1.69], "on_the_dopant_percent": 5, "on_its_neighbours_percent": 43, "can_hold_electrons": 1}], "energies_looked_at_eV": [-1.1, 4.4], "notes": ["Its k-mesh is too coarse to give a wide band's mean level or filling, and may part one such band into several entries."]}, "r²SCAN, a meta-GGA": {"k_mesh": "6×6×6, shifted off Γ", "spin": "It was started with a moment, and the array's moments are all parallel. An edge's level is the two spins' mean.", "outcome": "It gives no free carriers.", "moment_bohr_magnetons": {"cell": 1.0, "in_the_dopant's_sphere": 0.03, "in_its_neighbours'": 0.41}, "undoped_gap_eV": 1.368, "conduction_edge": {"note": "It isn't well defined, since the dopant spreads its weight over levels that lie well apart.", "split_in_the_minority_spin_between": [{"shift_eV": -0.292, "weight_percent": 31}, {"shift_eV": 0.068, "weight_percent": 21}, {"shift_eV": 0.364, "weight_percent": 43}]}, "valence_edge": {"shift_eV": -0.101, "weight_kept_percent": 74, "on_the_dopant_percent": 2.5, "split_in_the_majority_spin_between": [{"shift_eV": -0.2, "weight_percent": 49}, {"shift_eV": 0.117, "weight_percent": 25}, {"shift_eV": 0.756, "weight_percent": 12}], "minority_spin_over_majority_eV": -0.013}, "gap_between_the_cell's_filled_and_empty_bands_at_the_k_points_run_eV": 0.213, "conduction_band_at_the_level_that_one_electron_for_each_dopant_would_reach": {"slope_over_the_undoped_band's": 0.93, "at_each_pair_of_k_points": [0.87, 0.92, 0.95], "with_only_the_seven_nearest_put_down_to_the_array": 0.93, "with_the_array's_own_slowing": 0.83, "weight_kept_percent": 73, "on_the_dopant_percent": 0.9, "mostly_in_its_shell": "p", "on_the_replaced_atom_when_undoped_percent": 1.7}, "impurity_bands_in_the_gap": [{"spin": "majority", "mean_eV": 0.21, "range_eV": [0.05, 0.34], "filled_percent": 100, "on_the_dopant_percent": 6, "on_its_neighbours_percent": 44, "can_hold_electrons": 1}, {"spin": "majority", "mean_eV": 0.74, "range_eV": [0.56, 0.94], "filled_percent": 0, "on_the_dopant_percent": 4, "on_its_neighbours_percent": 51, "can_hold_electrons": 1}, {"spin": "minority", "mean_eV": 1.24, "range_eV": [0.91, 1.41], "filled_percent": 0, "on_the_dopant_percent": 5, "on_its_neighbours_percent": 41, "can_hold_electrons": 1}], "energies_looked_at_eV": [-1.1, 3.4]}, "TASK, a meta-GGA made for band gaps": {"k_mesh": "6×6×6, shifted off Γ", "spin": "It was started with a moment, and the array's moments are all parallel. An edge's level is the two spins' mean.", "outcome": "It gives no free carriers.", "moment_bohr_magnetons": {"cell": 1.0, "in_the_dopant's_sphere": 0.02, "in_its_neighbours'": 0.45}, "undoped_gap_eV": 1.579, "gap_change_eV": 0.176, "conduction_edge": {"shift_eV": 0.054, "weight_kept_percent": 60, "on_the_dopant_percent": 1.3, "split_in_the_minority_spin_between": [{"shift_eV": -0.218, "weight_percent": 37}, {"shift_eV": 0.091, "weight_percent": 23}, {"shift_eV": 0.415, "weight_percent": 35}], "minority_spin_over_majority_eV": -0.307}, "valence_edge": {"shift_eV": -0.122, "weight_kept_percent": 72, "on_the_dopant_percent": 2.3, "split_in_the_majority_spin_between": [{"shift_eV": -0.427, "weight_percent": 8}, {"shift_eV": -0.268, "weight_percent": 19}, {"shift_eV": -0.226, "weight_percent": 30}, {"shift_eV": 0.159, "weight_percent": 23}, {"shift_eV": 0.837, "weight_percent": 12}], "minority_spin_over_majority_eV": -0.014}, "gap_between_the_cell's_filled_and_empty_bands_at_the_k_points_run_eV": 0.19, "conduction_band_at_the_level_that_one_electron_for_each_dopant_would_reach": {"slope_over_the_undoped_band's": 0.89, "at_each_pair_of_k_points": [0.88, 0.92, 0.82, 0.95], "with_only_the_seven_nearest_put_down_to_the_array": 0.9, "with_the_array's_own_slowing": 0.84, "weight_kept_percent": 73, "on_the_dopant_percent": 0.8, "mostly_in_its_shell": "p", "on_the_replaced_atom_when_undoped_percent": 1.8}, "impurity_bands_in_the_gap": [{"spin": "majority", "mean_eV": 0.28, "range_eV": [0.1, 0.43], "filled_percent": 100, "on_the_dopant_percent": 5, "on_its_neighbours_percent": 44, "can_hold_electrons": 1}, {"spin": "majority", "mean_eV": 0.82, "range_eV": [0.62, 1.02], "filled_percent": 0, "on_the_dopant_percent": 3, "on_its_neighbours_percent": 50, "can_hold_electrons": 1}], "energies_looked_at_eV": [-1.1, 3.7], "notes": ["The cell's own gap is narrower than that between these edges, since other states lie between them."]}, "LAK, a meta-GGA made for gaps and bonding": {"k_mesh": "6×6×6, shifted off Γ", "spin": "It was started with a moment, and the array's moments are all parallel. An edge's level is the two spins' mean.", "outcome": "It gives no free carriers.", "moment_bohr_magnetons": {"cell": 1.0, "in_the_dopant's_sphere": 0.03, "in_its_neighbours'": 0.41}, "undoped_gap_eV": 1.719, "conduction_edge": {"note": "It isn't well defined, since the dopant spreads its weight over levels that lie well apart.", "split_in_the_minority_spin_between": [{"shift_eV": -0.307, "weight_percent": 29}, {"shift_eV": 0.071, "weight_percent": 23}, {"shift_eV": 0.345, "weight_percent": 43}]}, "valence_edge": {"shift_eV": -0.082, "weight_kept_percent": 73, "on_the_dopant_percent": 2.7, "split_in_the_majority_spin_between": [{"shift_eV": -0.294, "weight_percent": 9}, {"shift_eV": -0.182, "weight_percent": 51}, {"shift_eV": 0.178, "weight_percent": 22}, {"shift_eV": 0.855, "weight_percent": 11}], "minority_spin_over_majority_eV": -0.012}, "gap_between_the_cell's_filled_and_empty_bands_at_the_k_points_run_eV": 0.236, "conduction_band_at_the_level_that_one_electron_for_each_dopant_would_reach": {"slope_over_the_undoped_band's": 0.92, "at_each_pair_of_k_points": [0.88, 0.91, 0.95], "with_only_the_seven_nearest_put_down_to_the_array": 0.93, "with_the_array's_own_slowing": 0.85, "weight_kept_percent": 73, "on_the_dopant_percent": 0.8, "mostly_in_its_shell": "p", "on_the_replaced_atom_when_undoped_percent": 1.8}, "impurity_bands_in_the_gap": [{"spin": "majority", "mean_eV": 0.31, "range_eV": [0.16, 0.43], "filled_percent": 100, "on_the_dopant_percent": 6, "on_its_neighbours_percent": 46, "can_hold_electrons": 1}, {"spin": "majority", "mean_eV": 0.84, "range_eV": [0.67, 1.03], "filled_percent": 0, "on_the_dopant_percent": 4, "on_its_neighbours_percent": 52, "can_hold_electrons": 1}, {"spin": "minority", "mean_eV": 1.56, "range_eV": [1.23, 1.72], "filled_percent": 0, "on_the_dopant_percent": 5, "on_its_neighbours_percent": 41, "can_hold_electrons": 1}], "energies_looked_at_eV": [-1.1, 3.7]}, "agreement": "The methods agree on the number of free carriers."}, "run_times": ["PBEsol relaxation of a doped cell in VASP, 6 runs (64 atoms): 181 to 429 s each on 8 vCPUs (AMD EPYC, Intel Xeon).", "r²SCAN relaxation of a doped cell in VASP, 2 runs (64 atoms): 874 to 1,507 s each on 32 vCPUs (AMD EPYC).", "r²SCAN relaxation of a doped cell in VASP, 2 runs (64 atoms): 716 to 733 s each on 16 vCPUs (AMD EPYC).", "r²SCAN stress of the doped cell in VASP (64 atoms): 1,724 s on 32 vCPUs (AMD EPYC).", "r²SCAN stress of the undoped cell in VASP (64 atoms): 303 s on 16 vCPUs (AMD EPYC).", "r²SCAN bands of the doped cell in VASP (64 atoms): 1,459 s on 32 vCPUs (AMD EPYC).", "r²SCAN bands of the undoped cell in VASP (64 atoms): 364 s on 16 vCPUs (Intel Xeon).", "TASK bands of the doped cell in VASP (64 atoms): 2,458 s on 32 vCPUs (AMD EPYC).", "TASK bands of the undoped cell in VASP (64 atoms): 493 s on 16 vCPUs (Intel Xeon).", "LAK bands of the doped cell in VASP (64 atoms): 1,653 s on 32 vCPUs (Intel Xeon).", "LAK bands of the undoped cell in VASP (64 atoms): 303 s on 16 vCPUs (AMD EPYC).", "HSE06 bands of the doped cell in VASP (64 atoms): 1,492 s on 32 vCPUs (Intel Xeon).", "HSE06 bands of the undoped cell in VASP (64 atoms): 917 s on 32 vCPUs (AMD EPYC)."]}